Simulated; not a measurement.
{"formula": "Hg2CdTeSe2", "space_group": "Cmc2_1", "property": "Seebeck coefficient against doping and temperature", "of": {"carriers": "holes"}, "method": {"name": "Boltzmann equation at a constant relaxation time, on HSE06's bands with spin–orbit coupling, as our own script fitted them to its levels and r²SCAN's", "program": "The DFT code and BoltzTraP2 26.3.1", "known_error": "In our tests on five undoped semimetals at 300 K, it had the wrong sign in two, and missed the measured coefficients by 8 to 79 μV/K, while it gave another, Fe₂VAl, a false gap of about 1 eV. In later tests with the DFT code on ScAs and WSi₂, whose bands overlap by over 1 eV, it had the right signs, and missed their small coefficients by up to 7 μV/K. In our tests on 16 doped crystals with gaps under 1 eV in r²SCAN, it missed 66 measured coefficients by 20 μV/K in the median, and nine in ten by under 70."}, "notes": ["BoltzTraP2 interpolated the bands from 115 k-points that symmetry leaves distinct, and misses further points near the edges by about 3 meV.", "The undoped values hang on the gap, and the coefficient above all on the assumption that electrons and holes have the same relaxation time. At 300 K they hold only for a perfect crystal, since a real one's defects can outnumber so few carriers.", "Each mass is that of one parabolic band with as many holes and the same conductivity or Seebeck coefficient. Those are of the holes alone, and count the undoped crystal's own among them.", "The values without an axis are for grains of all orientations side by side.", "While one sign of carrier conducts, the coefficient depends on how the relaxation time changes with energy, and not on its length. The second set of values has scattering in proportion to the density of states, which in doped crystals missed measurements by more, nearly always falling short, and sometimes had the wrong sign.", "The highest power factor is sought among the dopings of 10¹⁷ to 10²¹ per cm³ that give the coefficient the carriers' own sign, and leave the Fermi level within 0.5 eV of the gap.", "Doping only moves the Fermi level in the static crystal's bands, which is crude at 10²¹ per cm³. Phonon drag and polarons are left out, and whether the crystal can be so doped or so heated isn't calculated."], "caution": "Some of these results are doubtful; see the notes after them.", "values": {"net_doping_per_cm3": [1e+18, 1e+19, 1e+20, 1e+21], "seebeck_coefficient_microvolt_per_K": {"300 K": [465, 276, 116, 33], "600 K": [16, 358, 189, 63], "900 K": [-136, 206, 238, 91]}, "seebeck_coefficient_with_scattering_by_density_of_states_microvolt_per_K": {"300 K": [311, 186, 77, 12], "600 K": [-294, -171, 124, 23], "900 K": [-154, -245, 7, 35]}, "seebeck_coefficient_by_axis_microvolt_per_K": {"a": {"300 K": [464, 276, 116, 33], "600 K": [29, 359, 190, 64], "900 K": [-130, 215, 238, 91]}, "b": {"300 K": [447, 261, 111, 33], "600 K": [33, 352, 186, 63], "900 K": [-130, 213, 235, 89]}, "c": {"300 K": [491, 297, 120, 32], "600 K": [-13, 364, 192, 62], "900 K": [-146, 189, 239, 92]}}, "conductivity_over_relaxation_time_1e18_per_ohm_m_s": {"300 K": [0.038, 0.37, 3.5, 29], "600 K": [0.092, 0.35, 3.3, 29], "900 K": [0.58, 0.47, 3.2, 28]}, "conductivity_over_relaxation_time_by_axis_1e18_per_ohm_m_s": {"a": {"300 K": [0.037, 0.36, 3.4, 29], "600 K": [0.087, 0.34, 3.3, 28], "900 K": [0.54, 0.45, 3.1, 27]}, "b": {"300 K": [0.046, 0.43, 3.7, 30], "600 K": [0.095, 0.38, 3.5, 30], "900 K": [0.58, 0.49, 3.3, 28]}, "c": {"300 K": [0.032, 0.32, 3.4, 29], "600 K": [0.095, 0.33, 3.3, 28], "900 K": [0.63, 0.48, 3.2, 27]}}, "undoped_seebeck_coefficient_microvolt_per_K": {"300 K": -433, "600 K": -218, "900 K": -157}, "undoped_seebeck_coefficient_with_scattering_by_density_of_states_microvolt_per_K": {"300 K": -458, "600 K": -208, "900 K": -136}, "undoped_seebeck_coefficient_by_axis_microvolt_per_K": {"a": {"300 K": -430, "600 K": -215, "900 K": -153}, "b": {"300 K": -419, "600 K": -213, "900 K": -152}, "c": {"300 K": -449, "600 K": -225, "900 K": -164}}, "undoped_conductivity_over_relaxation_time_1e18_per_ohm_m_s": {"300 K": 0.004, "600 K": 0.17, "900 K": 0.7}, "undoped_conductivity_over_relaxation_time_by_axis_1e18_per_ohm_m_s": {"a": {"300 K": 0.0036, "600 K": 0.16, "900 K": 0.65}, "b": {"300 K": 0.004, "600 K": 0.17, "900 K": 0.69}, "c": {"300 K": 0.0044, "600 K": 0.19, "900 K": 0.76}}, "undoped_carriers_of_each_sign_per_cm3": {"300 K": 6000000000000000.0, "600 K": 3.3e+17, "900 K": 1.7e+18}, "fermi_level_below_the_valence_band_top_eV": {"300 K": [-0.07, 0.0, 0.09, 0.36], "600 K": [-0.2, -0.08, 0.06, 0.35], "900 K": [-0.3, -0.18, 0.02, 0.33]}, "conductivity_mass_in_electron_masses": {"300 K": [0.74, 0.76, 0.81, 0.96], "600 K": [0.81, 0.82, 0.84, 0.98], "900 K": [0.86, 0.86, 0.88, 1.0]}, "seebeck_mass_in_electron_masses": {"300 K": [0.81, 0.84, 0.93, 1.1], "600 K": [0.91, 0.92, 0.94, 1.1], "900 K": [0.95, 0.96, 0.97, 1.1]}, "highest_power_factor_over_relaxation_time_1e10_W_per_m_K2_s": {"300 K": 4.7, "600 K": 13, "900 K": 24}, "doping_at_that_power_factor_per_cm3": {"300 K": 8e+19, "600 K": 2e+20, "900 K": 5e+20}, "seebeck_coefficient_at_that_power_factor_microvolt_per_K": {"300 K": 128, "600 K": 131, "900 K": 129}, "gap_of_these_bands_eV": 0.29}, "structure": {"cell": {"a": 13.253, "b": 7.657, "c": 7.261}, "sites": [["Hg", "8b", 0.1714, 0.1624, 0], ["Cd", "4a", 0, 0.3137, 0.4726], ["Te", "4a", 0, 0.3329, 0.861], ["Se", "8b", 0.1694, 0.1632, 0.3675]], "relaxed_in": "r²SCAN+rVV10", "starting_structure": "a calculated one from the Alexandria database"}, "ground_state": {"method": "r²SCAN+rVV10", "program": "dft", "energy_above_hull_meV_per_atom": 43, "magnetic_order": "none"}, "notes_on_the_results": {"notes": ["The bands are r²SCAN's, corrected by a fit to HSE06's own levels at 50 k-points. Near the edges the fit misses a point that is left out of it by about 10 meV, on average.", "The bands have a gap of 0.29 eV, against next to no gap or overlap in r²SCAN with spin–orbit coupling.", "Within 0.3 eV of their top, the valence bands have maxima at Γ (one valley).", "If the real crystal has a gap, even HSE06 may leave it too narrow or closed, since the structure was relaxed without one, which can move the bonds that set it.", "The undoped crystal's own electrons and holes change the coefficient by 10 μV/K or more up to 10¹⁹ per cm³ at 600 K and up to 10¹⁹ at 900 K, and the second set's often at heavier doping and lower temperature too. Those values, of which some even have their sign reversed, hang on the gap, and on giving electrons and holes the same relaxation time.", "The remaining notes are on the crystal's structure and ground state.", "The ground state's bands, in r²SCAN+rVV10, touch or overlap only slightly, and that functional can close a real gap."]}, "run_times": {"this_property": ["r²SCAN single point (12 atoms, 36 k-points): 19 s on 4 vCPUs (AMD EPYC).", "r²SCAN single point (12 atoms, 240 k-points): 20 s on 16 vCPUs (AMD EPYC).", "r²SCAN single point with band energies (12 atoms, 120 k-points, bands at 124 k-points): 35 s on 16 vCPUs (AMD EPYC).", "r²SCAN single point with band energies, 2 runs (12 atoms, 120 k-points, bands at 4 k-points): 35 to 43 s each on 4 vCPUs (AMD EPYC).", "r²SCAN+SOC single point with band energies, 7 runs (12 atoms, 160 k-points): from 41 s (bands at 17 k-points) to 4.0 min (bands at 27 k-points) on 16 vCPUs, summing to 12 min.", "Gaussian-process model of a hybrid's correction to the bands, 4 runs: 1 to 2 s each on 4 vCPUs (AMD EPYC), summing to 7 s.", "HSE06+SOC single point with band energies, 7 runs (12 atoms, 3×3×3 k-mesh, bands at 6 k-points, light settings): 1.9 to 6.3 min each on 32 vCPUs, summing to 31 min.", "BoltzTraP2, band interpolation and Boltzmann transport (12 atoms, 12 bands, 115 irreducible k-points): 12 s on 4 vCPUs (AMD EPYC).", "BoltzTraP2, band interpolation and search for valleys (12 atoms, 12 bands, 115 irreducible k-points): 8 s on 4 vCPUs (AMD EPYC).", "Together these used 20 vCPU-hours."]}}